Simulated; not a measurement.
{"reaction": "PbH2 → PbH + H", "what": "Loss of H from lead dihydride as a radical, in the gas", "about": "Each species is calculated as one uncharged molecule in vacuum, in its lowest form found, whatever its form in a real solid, liquid or vapour. Molecules are chosen to fill series, and some have never been made.", "series": ["Loss of H from MH2 as a radical, in the gas", "Loss of X from PbX2 as a radical, in the gas", "Loss of H from PbHₙ as a radical, in the gas"], "method": {"program": "The DFT code, in Gaussian basis sets, with all electrons and scalar relativity (X2C).", "structures": "Shapes, conformers and spins were searched with the learned potential OrbMol-v2. The lowest few of each spin were then relaxed in PBE0-D3(BJ), which also gave the harmonic vibrations. That used x2c-TZVPPall on C and H, and the energies' basis on other atoms.", "energies": "Single points on those structures, each with a search for lower electronic states, in x2c-TZVPPall (quadruple zeta from K on) with added diffuse functions, and with no counterpoise correction. Open shells are unrestricted, and so is a singlet where that lowers it. Each species has the spin that is lowest in ωB97M-V, which is the main method. ωB97M(2) is a double hybrid.", "CCSD(T)": "On restricted Hartree–Fock orbitals, in x2c-TZVPPall, plus MP2's change on going to x2c-QZVPPall with added diffuse functions. Hf to Hg instead have cc-pwCVTZ-PP and cc-pwCVQZ-PP, with core potentials. The valence is correlated, with any shells just under it, and the rest is frozen. It isn't extrapolated to a complete basis.", "thermal_terms": "An ideal gas at 1 bar, of rigid rotors with PBE0-D3(BJ)'s unscaled harmonic vibrations. The entropy of modes under about 100 cm⁻¹ is damped by Grimme's formula. Only one conformer counts, so entropies and free energies of floppy molecules are rough. All the methods share these terms, and the spin–orbit shift.", "charges_and_bond_orders": "Intrinsic charges and spin populations come from the DFT code's own form of intrinsic atomic orbitals, and bond orders are Wiberg–Mayer indices in similar orbitals.", "spin_orbit_coupling": "Its shift is that of self-consistent two-component PBE0, in a triple-zeta basis with spin–orbit core potentials on heavy atoms. A light degenerate radical has its first-order lowering instead, and a free F, Cl or Br atom has its hydride's shift plus that lowering (an atom's from the DFT code's built-in PBE atom)."}, "check_against_measurements": "On 36 measured main-group bond enthalpies (nearly all to H, halogens or alkyls, and none of them to Ga or In), ωB97M-V is off by a mean of 10 kJ/mol (3.1%), and passes the marks that were set beforehand. Its changes between like molecules are 18% off, and 40 of the 40 clear ones have the right sign. The other methods' mean errors are PBE0-D3(BJ) 4.7% on 39, r²SCAN-D4 5.4% on 39, ωB97M(2) 3.3%, CCSD(T) 3.3% on 38. Cases that the two ωB97M functionals were probably fitted to don't count for those.", "check_of_the_search": "Of 139 random reactions that were searched again, with 2.5 times the effort and other random starts, 0 of 263 species and 2 of 32 saddles came out over 4 kJ/mol lower. The largest fall in a barrier was 41 kJ/mol (13%). The reaction enthalpies moved by a mean of 0.1 kJ/mol (0.04%). That leaves out 1 whose repeat hadn't ended.", "doubts": ["PbH has a degenerate ground state, whose spin–orbit lowering (about 39 kJ/mol to first order) is treated only roughly, and may be missed in part or wholly. Every method shares that error."], "products_less_reactants": {"enthalpy_at_298_K_kJ_per_mol": {"ωB97M-V": 209.8, "PBE0-D3(BJ)": 202.7, "r²SCAN-D4": 205.2, "ωB97M(2)": 208.1, "CCSD(T)": 210.3}, "agreement": "The 5 values agree on its sign. They span 8 kJ/mol, or 4% of ωB97M-V's.", "its_parts_kJ_per_mol": {"ωB97M-V electronic energy": 258.4, "spin–orbit shift": -39.2, "PBE0-D3(BJ) zero-point energy": -14.1, "heating to 298 K": 4.7}, "PBE0-D3(BJ)_entropy_at_298_K_J_per_mol_K": 98, "ωB97M-V_Gibbs_energy_at_1_bar_kJ_per_mol": {"298 K": 181, "500 K": 160, "700 K": 139}, "D3(BJ)_dispersion's_part_of_PBE0's_value_kJ_per_mol": 1.1}, "the_broken_bond_in_PBE0-D3(BJ)": {"ligand": "H", "distances_Å": {"Pb–H": 1.84}, "bond_order": 0.97, "relaxed_force_constant_N_per_m": 156, "ligand's_intrinsic_charge_e": -0.16, "ligand's_Bader_charge_e": -0.37, "electronic_energy_to_part_the_unrelaxed_fragments_kJ_per_mol": 251, "their_relaxation_afterwards_kJ_per_mol": {"the rest": 0, "the ligand": 0}}, "ceilings_on_the_rate": {"method": "A rough ceiling, as no path was searched: the equilibrium constant, times the rate at which the two products would rejoin if every collision of hard spheres 5 Å across did so, and at most kT/h. A barrier to rejoining, a change of spin or the need to line up makes the real rate lower, perhaps by powers of ten. It's the forward rate alone, in the high-pressure limit, so a small molecule at a reactor's pressure can be far slower, and a surface far faster. The rates aren't checked against measurements, and an error of 10 kJ/mol changes one 8-fold at 300 °C. The methods share their entropies, whose error can be tenfold too, and isn't in the spread.", "200 °C": {"log10_of_the_rate_per_s": {"ωB97M-V": -7.4, "PBE0-D3(BJ)": -6.6, "r²SCAN-D4": -6.9, "ωB97M(2)": -7.2, "CCSD(T)": -7.5}, "spread_across_methods_in_powers_of_ten": 0.8, "in_ωB97M-V": {"set_by": "the products' parting", "ΔH_kJ_per_mol": 212, "log10_of_the_prefactor_of_exp(−ΔH/RT)_per_s": 16.0}}, "300 °C": {"log10_of_the_rate_per_s": {"ωB97M-V": -3.4, "PBE0-D3(BJ)": -2.7, "r²SCAN-D4": -3.0, "ωB97M(2)": -3.2, "CCSD(T)": -3.4}, "spread_across_methods_in_powers_of_ten": 0.7, "in_ωB97M-V": {"set_by": "the products' parting", "ΔH_kJ_per_mol": 213, "log10_of_the_prefactor_of_exp(−ΔH/RT)_per_s": 16.0}}, "400 °C": {"log10_of_the_rate_per_s": {"ωB97M-V": -0.5, "PBE0-D3(BJ)": 0.0, "r²SCAN-D4": -0.2, "ωB97M(2)": -0.4, "CCSD(T)": -0.6}, "spread_across_methods_in_powers_of_ten": 0.6, "in_ωB97M-V": {"set_by": "the products' parting", "ΔH_kJ_per_mol": 213, "log10_of_the_prefactor_of_exp(−ΔH/RT)_per_s": 16.0}}}, "species": [{"species": "PbH2", "name": "lead dihydride", "formula": "H2Pb", "spin": "singlet", "spins_tried": ["singlet", "triplet"], "starts_relaxed": {"by the learned potential": 18, "by DFT, until clearly higher": 6}, "in_PBE0-D3(BJ)": {"bonds_to_the_centre": [{"ligand": "H", "count": 2, "distances_Å": {"Pb–H": 1.84}, "bond_order": 0.97, "relaxed_force_constant_N_per_m": 156, "ligand's_intrinsic_charge_e": -0.16}], "angles_degrees": {"H–Pb–H": [90]}, "centre's_charge_e": {"intrinsic": 0.32, "Bader": 0.74}, "dipole_moment_D": 1.43, "highest_filled_level_eV": -6.73, "orbital_gap_eV": 3.89, "zero_point_energy_kJ_per_mol": 23.8, "entropy_at_298_K_J_per_mol_K": 238, "strongest_harmonic_infrared_bands_[cm⁻¹,km/mol]": [[729, 49], [1623, 1054]], "atoms_Å": "Pb 0.000 0.000 0.000; H -1.639 -0.813 0.198; H 0.548 -1.363 -1.108"}}, {"species": "PbH", "name": "lead monohydride", "formula": "HPb", "spin": "doublet", "⟨S²⟩_in_ωB97M-V": 0.753, "spins_tried": ["doublet", "quartet"], "starts_relaxed": {"by the learned potential": 18, "by DFT, until clearly higher": 2}, "in_PBE0-D3(BJ)": {"bonds_to_the_centre": [{"ligand": "H", "count": 1, "distances_Å": {"Pb–H": 1.845}, "bond_order": 0.98, "relaxed_force_constant_N_per_m": 153, "ligand's_intrinsic_charge_e": -0.16}], "centre's_charge_e": {"intrinsic": 0.16, "Bader": 0.38}, "centre's_intrinsic_spin_population": 1.03, "dipole_moment_D": 1.05, "highest_filled_level_eV": -4.74, "orbital_gap_eV": 1.78, "zero_point_energy_kJ_per_mol": 9.6, "entropy_at_298_K_J_per_mol_K": 221, "strongest_harmonic_infrared_bands_[cm⁻¹,km/mol]": [[1610, 515]], "atoms_Å": "Pb 0.000 0.000 0.000; H -0.112 0.987 1.554"}}, {"species": "H", "name": "hydrogen atom", "formula": "H", "smiles": "[H]", "spin": "doublet", "⟨S²⟩_in_ωB97M-V": 0.75}], "run_times": ["search over shapes, conformers and spins, with the learned potential OrbMol-v2, 2 runs (2 to 3 atoms): 11 to 13 s each on 4 vCPUs (Intel Xeon).", "PBE0-D3(BJ) relaxations and vibrations, in the DFT code, 3 runs (1 to 3 atoms): 4 to 122 s each on 4 vCPUs (AMD EPYC, Intel Xeon).", "single points in four functionals, with PBE0's charges and bond orders, in the DFT code, 3 runs (1 to 3 atoms): 7 to 43 s each on 4 vCPUs (AMD EPYC, Intel Xeon).", "PBE0 single points without and with spin–orbit coupling, in the DFT code, 3 runs (1 to 3 atoms): 3 to 10 s each on 4 vCPUs (AMD EPYC).", "CCSD(T) in a triple-zeta basis, and MP2 in a quadruple-zeta one, in the DFT code, 3 runs (1 to 3 atoms): 2 to 21 s each on 4 vCPUs (AMD EPYC).", "PBE0-D3(BJ) single points of the two unrelaxed fragments, in the DFT code (2 atoms): 8 s on 4 vCPUs (AMD EPYC)."]}